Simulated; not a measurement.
{"formula": "Ca3Cu2Zn7", "space_group": "R-3m", "property": "relaxed structure and formation energy", "method": {"name": "r²SCAN", "program": "dft", "known_error": "On alloys and other crystals with few anions or none in our tests, it missed measured formation enthalpies by 0.05 eV per atom and volumes by 1.5% on average. Its competing phases and elements may have used any of our builds. Put on one zero, their energies agreed within 0.13 meV per atom in nine of ten, but about one magnetic run in fifty ended in another state."}, "notes": ["A learned potential took the relaxation's first steps, and DFT finished it. No distortion of lower symmetry was looked for, except any that an order of spins or orbitals brings, so the crystal may be unstable against one.", "The hull is built from a list of measured and predicted phases of these elements, in the same method. Most of those were relaxed by a learned potential and then loosely by DFT, which in a few left the potential's cell as it was.", "In our tests the cohesive energies of 22 transition metals missed by 0.4 eV per atom on average, and a compound carries its elements' errors in proportion.", "The states at the Fermi level are averaged over about 0.1 eV.", "A label such as Ca1 counts that element's sites, in the structure's order.", "The formation energy is relative to fcc Ca, fcc Cu and hcp Zn.", "Our list of phases has no other structure of this formula, so none was compared."], "values": {"formation_energy_eV_per_atom": -0.248, "energy_above_hull_meV_per_atom": 31, "cohesive_energy_eV_per_atom": 2.28, "band_gap_eV": 0.0, "states_at_fermi_level_per_eV_per_atom": 0.47, "unenhanced_sommerfeld_coefficient_mJ_per_K2_per_mol_of_atoms": 1.11, "density_g_per_cm3": 5.49, "volume_Å3_per_atom": 17.78, "magnetic_order": "none", "dimensions_of_bonding": 3, "is_polar": false, "nearest_neighbours_Å": {"Cu–Zn": 2.54, "Zn–Zn": 2.69, "Ca–Cu": 3.11, "Ca–Zn": 3.16}, "neighbours": {"Ca1": "6 Cu at 3.11 Å, 12 Zn at 3.36 Å and 2 Ca at 3.66 Å", "Ca2": "12 Zn (9 at 3.16 and 3 at 3.23 Å) and 4 Ca (3 at 3.33 and 1 at 3.66 Å)", "Cu": "6 Zn at 2.54 Å, 3 Ca at 3.11 Å and 3 Cu at 3.11 Å", "Zn1": "6 Zn at 2.73 Å and 6 Ca at 3.16 Å [icosahedron]", "Zn2": "2 Cu at 2.54 Å, 5 Zn (2 at 2.69, 2 at 2.70 and 1 at 2.73 Å) and 5 Ca (2 at 3.16, 1 at 3.23 and 2 at 3.36 Å) [icosahedron]"}, "lowest_mixture_of_other_formulas": [{"formula": "CaZn2", "space_group": "Imma", "share_of_atoms": 0.5, "formation_energy_eV_per_atom": -0.318, "structure_is_from": "the Materials Project"}, {"formula": "CaCu2Zn3", "space_group": "P6/mmm", "share_of_atoms": 0.5, "formation_energy_eV_per_atom": -0.239, "structure_is_from": "Alexandria"}], "energy_above_that_mixture_meV_per_atom": 31}, "structure": {"cell": {"a": 5.385, "c": 25.487}, "sites": [["Ca", "3a", 0, 0, 0], ["Ca", "6c", 0, 0, 0.1435], ["Cu", "6c", 0, 0, 0.3335], ["Zn", "3b", 0, 0, 0.5], ["Zn", "18h", 0.1663, 0.8337, 0.2545]], "relaxed_in": "r²SCAN", "before_relaxation": {"source": "a calculated one from the Alexandria database", "space_group": "R-3m", "cell": {"a": 5.438, "c": 25.965}, "sites": [["Ca", "3a", 0, 0, 0], ["Ca", "6c", 0, 0, 0.1432], ["Cu", "6c", 0, 0, 0.334], ["Zn", "3b", 0, 0, 0.5], ["Zn", "18h", 0.1653, 0.8347, 0.254]]}}, "notes_on_the_results": {"notes": ["No lower state came from starting with parallel or opposed spins."]}, "run_times": {"relaxation_and_ground_state": ["The learned potential PET-MAD, first guess at the structure, which DFT may not use (12 atoms): 12 s on 4 vCPUs (AMD EPYC).", "r²SCAN single point, 9 runs (12 atoms): from 9 s (196 k-points, light settings) to 25 s (196 k-points, spin-polarised, light settings) on 4 vCPUs (AMD EPYC), summing to 2.6 min.", "r²SCAN single point, 3 runs (24 atoms, spin-polarised, light settings): from 15 s (98 k-points) to 24 s (100 k-points) on 16 vCPUs (AMD EPYC), summing to 55 s.", "r²SCAN relaxation, 2 runs (12 atoms): 11 s (196 k-points, 6 steps) and 14 s (500 k-points, 4 steps) on 16 vCPUs (AMD EPYC).", "r²SCAN single point with band energies (12 atoms, 242 k-points, bands at 150 k-points): 14 s on 16 vCPUs (AMD EPYC).", "Together these used 36 vCPU-minutes."]}}